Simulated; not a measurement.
{"formula": "Cu2PdGe", "space_group": "Fmmm", "property": "optical response and colour of a metal", "method": {"name": "r²SCAN", "program": "dft", "known_error": "In our tests on 21 metals, its reflectance near 633 nm missed the measured one by 4 percentage points in the median, but by 19 to 28 in copper, TiN and AuAl₂, and in an earlier test by 38 in VN."}, "notes": ["The spectrum is that of independent particles, without local fields or spin–orbit coupling. The free electrons' damping isn't calculated, but taken as 0.1 eV. The transitions between bands are smeared by 0.1 eV, and their lifetimes, which would smooth peaks and dips, are left out.", "A reflectance is a flat surface's at normal incidence, and the colour is that of its mirror reflection in daylight. They and ε are means over polarisations. The film is free-standing and has that mean ε, and the sunlight is AM1.5G. The sphere is far smaller than the wavelength, and a value for a range is a mean over photon energy.", "r²SCAN puts the filled d bands of Cu too high, so any transitions from them begin too low, in a true metal by some tenths of an eV.", "The lowest plasmon is taken as the first energy at which ε₁ rises through zero with an ε₂ under 2, or under 5 if that zero is sharp. The strongest peak of energy loss can lie far higher. Over 8 eV ε₁ often grazes zero, so the plasmon can be many eV wide, and another zero could have counted. Its energy hasn't been tested against measurement."], "structure": {"cell": {"a": 6.947, "b": 7.697, "c": 7.948}, "sites": [["Cu", "8f", 0.25, 0.25, 0.25], ["Cu", "8i", 0, 0, 0.225], ["Pd", "8g", 0.2917, 0, 0], ["Ge", "8h", 0, 0.2275, 0]], "relaxed_in": "r²SCAN", "starting_structure": "a calculated one from the Alexandria database"}, "values": {"unscreened_plasma_energy_of_free_electrons_eV": 6.37, "least_unscreened_plasma_energy_over_polarisations_eV": 5.41, "polarisation_of_plasmon_and_onset": "along b", "lowest_plasmon_eV": 16.61, "interband_onset_eV": null, "reflectance_percent": {"450 nm": 47, "550 nm": 58, "633 nm": 65, "650 nm": 66}, "permittivity_at_633_nm": {"ε1": -9.4, "ε2": 14}, "interband_ε2": {"0.5 eV": 41, "0.75 eV": 40, "1 eV": 38, "1.25 eV": 31, "1.5 eV": 18, "2 eV": 13, "3 eV": 9.7, "5 eV": 7.7}, "plasmonic_quality_−ε1/ε2_at_633_nm": 0.66, "colour_CIELAB": {"L*": 81, "a*": 2, "b*": 11, "C*": 11}, "sunlight_absorbed_by_an_opaque_piece_percent": 32, "daylight_through_a_10_nm_film_percent": 33, "width_of_hyperbolic_range_eV": 0.0, "absorption_of_a_small_sphere_in_water_um2_per_um3": {"400 to 700 nm": 23, "700 to 1350 nm": 3.9}, "mean_interband_ε2_from_800_to_2500_nm": 34}, "ground_state": {"method": "r²SCAN", "program": "dft", "energy_above_hull_meV_per_atom": 86, "magnetic_order": "none"}, "notes_on_the_results": {"notes": ["The free electrons' plasma energy is 6.37 eV (5.4 along a, 7.0 along b and 6.6 along c). The plasmon is given for light polarised along b, where the crystal conducts best. With the transitions between bands, the lowest plasmon lies at 16.61 eV, where that polarisation's ε₁ rises through zero and ε₂, with the free electrons' part, is 1.0.", "For light polarised along b, the ε₂ of the transitions between bands is already over 1 at 0.3 eV, the lowest energy that is looked at, so no onset is given. A clear window, in which it stays under 1 just above the plasmon, is looked for only where the plasmon lies under 5 eV.", "At 633 nm, depending on the polarisation, it reflects 65% along a, 67% along b and 64% along c, a contrast of 2 points by the unrounded values.", "The absorption of a small sphere of it in water has no strong, clear peak between 0.5 and 5 eV, but rises to 59 μm² per μm³ by 5 eV. The sphere's plasmon needs ε₁ near −3.5 and a small ε₂.", "From 2.60 eV to 5.60 eV, ε₁ is negative for one polarisation and positive for another, and that is the widest of several such stretches. But to count as hyperbolic it has to be larger in size than ε₂ in both, and no such range is 0.05 eV wide. Within that stretch it comes nearest at 4.68 eV, where ε is −1.1 + 8.0i along a, −1.1 + 7.9i along b and 1.0 + 7.5i along c."]}, "run_times": {"this_property": ["r²SCAN single point with independent-particle optics (8 atoms, 600 k-points, 116 bands, k·p interpolation between the k-points): 2.2 min on 4 vCPUs (Intel Xeon)."]}}